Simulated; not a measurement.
{"formula": "LaMo6Te8", "space_group": "R-3", "property": "optical response and colour of a metal", "method": {"name": "r²SCAN+rVV10", "program": "dft", "known_error": "In our tests on 21 metals, its reflectance near 633 nm missed the measured one by 4 percentage points in the median, but by 19 to 28 in copper, TiN and AuAl₂, and in an earlier test by 38 in VN."}, "notes": ["The spectrum is that of independent particles, without local fields or spin–orbit coupling. The free electrons' damping isn't calculated, but taken as 0.1 eV. The transitions between bands are smeared by 0.1 eV, and their lifetimes, which would smooth peaks and dips, are left out.", "A reflectance is a flat surface's at normal incidence, and the colour is that of its mirror reflection in daylight. They and ε are means over polarisations. The film is free-standing and has that mean ε, and the sunlight is AM1.5G. The sphere is far smaller than the wavelength, and a value for a range is a mean over photon energy.", "r²SCAN+rVV10 misplaces the f levels of La, so the transitions from or to them are unreliable.", "The lowest plasmon is taken as the first energy at which ε₁ rises through zero with an ε₂ under 2, or under 5 if that zero is sharp. The strongest peak of energy loss can lie far higher. Over 8 eV ε₁ often grazes zero, so the plasmon can be many eV wide, and another zero could have counted. Its energy hasn't been tested against measurement."], "values": {"unscreened_plasma_energy_of_free_electrons_eV": 1.2, "least_unscreened_plasma_energy_over_polarisations_eV": 1.15, "polarisation_of_plasmon_and_onset": "along c", "lowest_plasmon_eV": 18.01, "interband_onset_eV": null, "reflectance_percent": {"450 nm": 45, "550 nm": 45, "633 nm": 43, "650 nm": 44}, "permittivity_at_633_nm": {"ε1": 17, "ε2": 12}, "interband_ε2": {"0.5 eV": 8.1, "0.75 eV": 4.7, "1 eV": 6.4, "1.25 eV": 7.3, "1.5 eV": 8.2, "2 eV": 12, "3 eV": 17, "5 eV": 9.9}, "colour_CIELAB": {"L*": 72, "a*": -2, "b*": -1, "C*": 3}, "sunlight_absorbed_by_an_opaque_piece_percent": 57, "daylight_through_a_10_nm_film_percent": 27, "width_of_hyperbolic_range_eV": 0.0, "absorption_of_a_small_sphere_in_water_um2_per_um3": {"400 to 700 nm": 6.8, "700 to 1350 nm": 2.1}, "mean_interband_ε2_from_800_to_2500_nm": 6.6}, "structure": {"cell": {"a": 10.09, "c": 12.818}, "sites": [["La", "3a", 0, 0, 0], ["Mo", "18f", 0.0113, 0.1593, 0.4132], ["Te", "6c", 0, 0, 0.2417], ["Te", "18f", 0.0032, 0.6385, 0.7495]], "relaxed_in": "r²SCAN+rVV10", "starting_structure": "a guess, made by putting other elements into another crystal's structure, and relaxing or resizing it with learned potentials"}, "ground_state": {"method": "r²SCAN+rVV10", "program": "dft", "energy_above_hull_meV_per_atom": 27, "magnetic_order": "none"}, "notes_on_the_results": {"notes": ["The free electrons' plasma energy is 1.20 eV (1.1 across c and 1.3 along c). The plasmon is given for light polarised along c, where the crystal conducts best. That polarisation's ε₁ first rises through zero at 0.26 eV, but with an ε₂ of 13 that is too damped to count as a plasmon. The lowest zero that is sharp, or has little loss, is the plasmon at 18.01 eV.", "Up to 8 eV, the mean ε₂ of the transitions between bands has a local peak of 22 at 3.4 eV. For light polarised along c, the ε₂ of the transitions between bands is already over 1 at 0.3 eV, the lowest energy that is looked at, so no onset is given. A clear window, in which it stays under 1 just above the plasmon, is looked for only where the plasmon lies under 5 eV.", "At 633 nm, depending on the polarisation, it reflects 42% across c and 45% along c, a contrast of 3 points.", "The absorption of a small sphere of it in water has no strong, clear peak between 0.5 and 5 eV, but rises to 54 μm² per μm³ by 5 eV. The sphere's plasmon needs ε₁ near −3.5 and a small ε₂.", "From 3.81 eV to 3.97 eV, ε₁ is negative for one polarisation and positive for another. But to count as hyperbolic it has to be larger in size than ε₂ in both, and no such range is 0.05 eV wide. Within that stretch it comes nearest at 3.91 eV, where ε is 0.71 + 19i across c and −0.72 + 19i along c.", "The remaining notes are on the crystal's structure and ground state.", "The ground state's Fermi level lies about 0.2 eV below a gap of about 0.5 eV, with 1 hole between them for every 15 atoms."]}, "run_times": {"this_property": ["r²SCAN+rVV10 single point with independent-particle optics (15 atoms, 196 k-points, 98-point k-mesh for the optics, 258 bands, k·p interpolation between the k-points): 2.1 min on 16 vCPUs (Intel Xeon)."]}}